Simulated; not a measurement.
{"formula": "Tl2BaThBr8", "space_group": "Pmmm", "property": "electric field gradients and quadrupole couplings", "method": {"name": "r²SCAN+rVV10", "program": "dft", "known_error": "In our tests on 74 crystals, 83 quadrupole couplings of various elements lay typically 10% from the measured ones, and within 25% four times in five, though small ones can be far off."}, "notes": ["The gradients are for atoms at rest. Vzz is the tensor's principal value of largest size. A coupling is the size of eQVzz/h, for the isotope's tabulated quadrupole moment Q (Stone, IAEA, INDC(NDS)-0833, 2021). A site's number counts its element's sites in the structure's order.", "Spin–orbit coupling is left out, which can move the gradients at and beside Tl and Th. In our tests it moved some heavy elements' by next to nothing, and Bi's in Bi₂Se₃ by over half.", "We haven't compared a gradient at Tl and Th with measurement, so the known error doesn't cover it.", "The remaining notes are on the crystal's structure and ground state.", "Without spin–orbit coupling, the gap in r²SCAN+rVV10 of a halide of Tl or Pb is typically about 10% too narrow."], "caution": "Some of these results are doubtful; see the notes after them.", "values": {"sites": {"Tl": {"Vzz_1e21_V_per_m2": 5.47, "asymmetry": 0.06}, "Ba": {"Vzz_1e21_V_per_m2": -5.57, "asymmetry": 0.99, "isotope": "137Ba", "quadrupole_coupling_size_MHz": 31.8, "highest_NQR_line_MHz": 18.3}, "Th": {"Vzz_1e21_V_per_m2": -14.6, "asymmetry": 0.99, "isotope": "229Th", "quadrupole_coupling_size_MHz": 1100, "highest_NQR_line_MHz": 292}, "Br1": {"Vzz_1e21_V_per_m2": 0.47, "asymmetry": 0.15, "Vzz_axis": "along a", "isotope": "79Br", "quadrupole_coupling_size_MHz": 3.49, "highest_NQR_line_MHz": 1.75}, "Br2": {"Vzz_1e21_V_per_m2": 14.1, "asymmetry": 0.97, "Vzz_axis": "along a", "isotope": "79Br", "quadrupole_coupling_size_MHz": 105, "highest_NQR_line_MHz": 60.2}, "Br3": {"Vzz_1e21_V_per_m2": 11.2, "asymmetry": 0.51, "Vzz_axis": "towards a neighbouring Th", "isotope": "79Br", "quadrupole_coupling_size_MHz": 83.6, "highest_NQR_line_MHz": 43.6}}}, "structure": {"cell": {"a": 5.211, "b": 7.795, "c": 10.439}, "sites": [["Tl", "2q", 0, 0, 0.2451], ["Ba", "1f", 0.5, 0.5, 0], ["Th", "1h", 0.5, 0.5, 0.5], ["Br", "2m", 0, 0.2505, 0], ["Br", "2n", 0, 0.2878, 0.5], ["Br", "4v", 0.5, 0.2711, 0.2771]], "relaxed_in": "r²SCAN+rVV10", "starting_structure": "a calculated one from the Alexandria database"}, "ground_state": {"method": "r²SCAN+rVV10", "program": "dft", "energy_above_hull_meV_per_atom": 70, "magnetic_order": "none"}, "notes_on_the_results": {"notes": ["By Löwdin's projections, Br1's p orbital along the axis of Vzz holds 1.82 electrons, and the two across it 1.81 each on average; Br2's p orbital along the axis of Vzz holds 1.69 electrons, and the two across it 1.82 each on average; Br3's p orbital along the axis of Vzz holds 1.70 electrons, and the two across it 1.82 each on average. These counts move charge from anions to cations, so they compare only between sites with like neighbours, and to about 0.03 electron. In our tests an imbalance of under 0.2 electron followed the gradient poorly.", "Where the asymmetry is near 1, Vzz's sign and axis say little.", "The remaining notes are on the crystal's structure and ground state.", "The crystal's relaxation began in space group P2/m with 12 atoms in the primitive cell, and ended within 0.03 Å of the higher symmetry of space group Pmmm."]}, "run_times": {"this_property": ["r²SCAN+rVV10 single point with electric field gradients (12 atoms, 96 k-points): 25 s on 16 vCPUs (Intel Xeon).", "r²SCAN+rVV10 single point (12 atoms, 96 k-points): 18 s on 16 vCPUs (Intel Xeon).", "Together these used 11 vCPU-minutes."]}}